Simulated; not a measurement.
{"formula": "Tl2HgCl4", "space_group": "Pbam", "property": "Bader charges", "method": {"name": "r²SCAN+rVV10, with Bader's analysis of the density", "program": "our DFT code", "known_error": "In our tests on over 100 crystals, our DFT code's and VASP's mean charges of an element differed by 0.01 e in the median, and by about 0.3 e at most, in perchlorates, where our DFT code's match a calculation with all the electrons."}, "notes": ["A Bader charge is not an oxidation state: in a salt it's usually smaller, and in an alloy it also counts how the atoms share the space.", "Our own script averages the atoms' charges, and gives any maximum of the density on a bond between two like atoms of a non-metal or metalloid to those atoms.", "The values leave out spin–orbit coupling.", "The remaining notes are on the crystal's structure and ground state.", "Without spin–orbit coupling, the gap in r²SCAN+rVV10 of a halide of Tl or Pb is typically about 10% too narrow."], "values": {"mean_charges_e": {"Tl": 0.74, "Hg": 0.95, "Cl": -0.61}, "mean_basin_volumes_Å3": {"Tl": 31.2, "Hg": 20.2, "Cl": 28.7}}, "structure": {"cell": {"a": 8.239, "b": 11.671, "c": 4.185}, "sites": [["Tl", "4g", 0.0805, 0.3299, 0], ["Hg", "2b", 0, 0, 0.5], ["Cl", "4g", 0.2, 0.0721, 0], ["Cl", "4h", 0.1347, 0.8049, 0.5]], "relaxed_in": "r²SCAN+rVV10", "starting_structure": "a calculated one, made by putting other elements into a structure from the Materials Project or the Crystallography Open Database and relaxing it with the learned potential PET-OMat"}, "ground_state": {"method": "r²SCAN+rVV10", "program": "our DFT code", "energy_above_hull_meV_per_atom": 22, "magnetic_order": "none"}, "run_times": {"this_property": ["Our DFT code, r²SCAN+rVV10 single point with Bader charges (14 atoms, 120 k-points): 24 s on 16 vCPUs (Intel Xeon)."]}}